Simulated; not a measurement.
{"formula": "SrEuBi4", "space_group": "Amm2", "property": "relaxed structure and formation energy", "method": {"name": "r²SCAN+rVV10", "program": "dft"}, "notes": ["The values with spin–orbit coupling rest on a further run, with no atom moved and the spins started along c. All the others leave it out.", "The hull is built from a list of measured and predicted phases of these elements, in the same method. Most of those were relaxed by a learned potential and then loosely by DFT, which in a few left the potential's cell as it was.", "Without spin–orbit coupling, which lowers free atoms of Tl, Pb, Bi and Po, the cohesive energy is too high.", "The states at the Fermi level are averaged over about 0.1 eV.", "A label such as Bi1 counts that element's sites, in the structure's order.", "r²SCAN puts Eu's filled 4f levels too high, which narrows the gap of a compound of divalent Eu or closes it, and its volume can be 5% too small."], "caution": "Some of these results are doubtful; see the notes after them.", "structure": {"cell": {"a": 4.555, "b": 4.83, "c": 17.63}, "sites": [["Sr", "2a", 0, 0, 0], ["Eu", "2b", 0.5, 0, 0.2047], ["Bi", "2a", 0, 0, 0.3547], ["Bi", "2a", 0, 0, 0.672], ["Bi", "2b", 0.5, 0, 0.549], ["Bi", "2b", 0.5, 0, 0.8439]], "relaxed_in": "r²SCAN+rVV10", "before_relaxation": {"source": "a guess, made by putting other elements into another crystal's structure, and relaxing or resizing it with learned potentials", "space_group": "Pm", "cell": {"a": 4.858, "b": 4.612, "c": 9.141, "beta": 105.13}, "sites": [["Sr", "1a", 0, 0, 0], ["Eu", "1b", 0.1961, 0.5, 0.4094], ["Bi", "1a", 0.3639, 0, 0.7086], ["Bi", "1a", 0.6636, 0, 0.3404], ["Bi", "1b", 0.5457, 0.5, 0.0941], ["Bi", "1b", 0.8265, 0.5, 0.6862]]}}, "values": {"formation_energy_eV_per_atom": -0.743, "energy_above_hull_meV_per_atom": 1, "cohesive_energy_eV_per_atom": 3.16, "band_gap_eV": 0.0, "states_at_fermi_level_per_eV_per_atom": 0.38, "unenhanced_sommerfeld_coefficient_mJ_per_K2_per_mol_of_atoms": 0.89, "density_g_per_cm3": 9.21, "volume_Å3_per_atom": 32.32, "magnetic_order": "antiferromagnetic", "kind_of_order_is_decided_in_this_method": true, "net_moment_μB_per_formula_unit": 0.0, "formation_energy_with_spin_orbit_eV_per_atom": -0.747, "band_gap_with_spin_orbit_eV": 0.0, "states_at_fermi_level_with_spin_orbit_per_eV_per_atom": 0.42, "dimensions_of_bonding": 3, "is_polar": true, "nearest_neighbours_Å": {"Bi–Bi": 3.15, "Eu–Bi": 3.37, "Sr–Bi": 3.43}, "neighbours": {"Sr": "10 Bi at 3.43 to 3.88 Å", "Eu": "10 Bi at 3.37 to 3.66 Å", "Bi1": "4 Bi at 3.32 Å, 2 Eu at 3.49 Å and 2 Sr at 3.52 Å", "Bi2": "2 Bi at 3.15 Å, 4 Eu at 3.37 Å and 2 Sr at 3.88 Å [2 more Bi at 3.79 Å]", "Bi3": "2 Bi at 3.15 Å, 4 Sr at 3.43 Å and 2 Eu at 3.66 Å", "Bi4": "4 Bi at 3.32 Å, 2 Eu at 3.44 Å and 2 Sr at 3.57 Å"}, "lowest_mixture_of_other_formulas": [{"formula": "EuBi2", "space_group": "Cmcm", "share_of_atoms": 0.5, "formation_energy_eV_per_atom": -0.763, "structure_is_from": "the Materials Project"}, {"formula": "SrBi2", "space_group": "P2_1/m", "share_of_atoms": 0.5, "formation_energy_eV_per_atom": -0.726, "structure_is_by_analogy": true}], "energy_above_that_mixture_meV_per_atom": 1}, "notes_on_the_results": {"notes": ["DFT reaches this structure both by itself and after a learned potential has taken the relaxation's first steps. No distortion of lower symmetry was looked for, except any that an order of spins or orbitals brings, so the crystal may be unstable against one.", "The crystal's relaxation began in space group Pm with 6 atoms in the primitive cell, and ended within 0.03 Å of the higher symmetry of space group Amm2.", "The formation energy is relative to fcc Sr (ferromagnetic in r²SCAN+rVV10, unlike the real metal; the moments lower that metal by about 8 meV per Sr atom), distorted bcc Eu (antiferromagnetic in r²SCAN+rVV10) and rhombohedral Bi.", "No other structure of this formula was found to lie lower.", "r²SCAN+rVV10 can choose the wrong magnetic order in a metal."], "on_the_method": {"known_error": "On compounds with a large volume per atom in our tests, it missed measured formation enthalpies by 0.06 eV per atom and volumes by 1.7% on average. Its competing phases and elements may have used any of our builds. Put on one zero, their energies agreed within 0.13 meV per atom in nine of ten, but about one magnetic run in fifty ended in another state."}}, "run_times": {"relaxation_and_ground_state": ["The learned potential PET-OMat, first guess at the structure, which DFT may not use (6 atoms): 8 s on 4 vCPUs (Intel Xeon).", "r²SCAN+rVV10 single point, 2 runs (6 atoms, 48 k-points, spin-polarised): 16 to 42 s each on 4 vCPUs (Intel Xeon).", "r²SCAN+rVV10 single point, 10 runs (spin-polarised): from 15 s (12 atoms, 120 k-points, light settings) to 63 s (12 atoms, 240 k-points) on 16 vCPUs (Intel Xeon), summing to 4.0 min.", "r²SCAN+rVV10 relaxation, 5 runs (spin-polarised): from 18 s (6 atoms, 72 k-points, 4 steps) to 86 s (12 atoms, 100 k-points, 6 steps) on 16 vCPUs (Intel Xeon), summing to 4.6 min.", "r²SCAN+rVV10 single point with band energies (12 atoms, 240 k-points, bands at 184 k-points, spin-polarised): 3.4 min on 16 vCPUs (Intel Xeon).", "r²SCAN+rVV10 single point with density of states (12 atoms, 48 k-points, 384-point k-mesh for the density of states, spin-polarised): 51 s on 16 vCPUs (Intel Xeon).", "r²SCAN+rVV10+SOC single point with density of states (12 atoms, 48 k-points, 384-point k-mesh for the density of states): 3.4 min on 16 vCPUs (Intel Xeon).", "Together these used 4.4 vCPU-hours."]}}